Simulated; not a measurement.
{"formula": "Ca6Al7O16", "space_group": "I-43d", "property": "thermal expansion", "method": {"name": "the quasi-harmonic approximation to first order (Grüneisen's relation), by finite displacements in r²SCAN", "program": "The DFT code for the forces and stresses, with our own scripts for the phonons and their sums", "known_error": "In our test of r²SCAN on 24 metals, mostly elements, the mean coefficient near 300 K was typically 10% from the measured one, and nine in ten were within 27%."}, "notes": ["The phonons are frozen waves at one special wavevector, in a supercell of 116 atoms, with the crystal pulled and pushed by up to 0.8%.", "The modes and the stiffness are kept as at 0 K, so above 300 K a real crystal's coefficient usually rises further than these do.", "The full quasi-harmonic approximation, which lets the crystal soften as it swells and here, as a simplification, takes each frequency as a straight line in the strain, is no surer than the first order.", "In our test, a finer set of wavevectors typically moved the Grüneisen parameter of a group of modes by under 0.1, but by up to 0.4, and its mean frequency by up to 6%.", "The listed modes are at the volume of 0 K, and their Grüneisen parameters are for pressure from all sides. A single mode's is less sure than a group's, above all at a low frequency.", "Left out are defects, melting and other changes of phase, and any anharmonicity beyond the modes' shift with strain.", "A mean coefficient is over the directions, and at one temperature unless a range is named. The bulk moduli are Reuss's bound. Those at 0 and 300 K are the static lattice's at those temperatures' volumes, so they have only the softening that comes from swelling. The modes are grouped by frequency, and their Grüneisen parameters are weighted by heat capacity. Those, the thermal pressures and any compliances are at the volume of 0 K with zero-point motion, and the mean coefficient is the thermal pressure over three times the modulus there."], "structure": {"cell": {"a": 11.996}, "sites": [["Ca", "24d", 0.1119, 0, 0.25], ["Al", "12a", 0.375, 0, 0.25], ["Al", "16c", 0.233, 0.233, 0.233], ["O", "16c", 0.0661, 0.0661, 0.0661], ["O", "48e", 0.0353, 0.0558, 0.65]], "relaxed_in": "r²SCAN", "starting_structure": "a calculated one from the Materials Project"}, "values": {"mean_linear_expansion_at_300_K_1e-6_per_K": 5.4, "mean_linear_expansion_by_temperature_1e-6_per_K": {"100 K": 1.6, "200 K": 4.0, "300 K": 5.4, "400 K": 6.2, "500 K": 6.7, "700 K": 7.2, "1000 K": 7.5, "1300 K": 7.6}, "mean_linear_expansion_from_300_to_1000_K_1e-6_per_K": 6.9, "fully_quasi_harmonic_expansion_at_300_K_1e-6_per_K": 5.5, "mean_gruneisen_parameter_at_300_K": 0.82, "mean_frequency_by_third_of_the_modes_cm-1": {"lowest": 175, "middle": 328, "highest": 711}, "gruneisen_parameter_by_third_of_the_modes": {"lowest": 0.6, "middle": 1.0, "highest": 1.0}, "part_of_mean_expansion_by_third_of_the_modes_1e-6_per_K": {"lowest": 1.6, "middle": 2.5, "highest": 1.3}, "thermal_pressure_at_300_K_MPa_per_K": 1.7, "zero_point_swelling_percent_of_volume": 0.75, "volume_at_300_K_Å3_per_atom": 15.03, "density_at_300_K_g_per_cm3": 2.61, "static_bulk_modulus_GPa": 105, "bulk_modulus_at_0_K_GPa": 102, "bulk_modulus_at_300_K_GPa": 101, "heat_capacity_at_constant_pressure_at_300_K_J_per_K_mol_atoms": 18.2, "specific_heat_at_300_K_J_per_g_K": 0.772, "electrons_part_of_heat_capacity_J_per_K_mol_atoms": 0.1, "calculated_wavevectors": [{"at": "N", "modes_as_cm-1_and_gruneisen_parameter": [[84, 0.3], [84, 0.3], [86, 0.3], [86, 0.3], [115, -0.2], [115, -0.2], [120, -1.0], [120, -1.0], [126, 0.1], [126, 0.1], [130, -0.8], [130, -0.8], [139, -0.3], [139, -0.3], [140, 0.5], [140, 0.5], [144, 0.5], [144, 0.5], [150, 0.0], [150, 0.0], [155, 0.4], [155, 0.4], [159, 0.3], [159, 0.3], [164, 0.5], [164, 0.5], [171, 0.96], [171, 0.96], [175, 0.22], [175, 0.22], [180, 0.32], [180, 0.32], [185, 1.27], [185, 1.27], [192, 1.1], [192, 1.1], [199, 1.15], [199, 1.15], [205, 1.48], [205, 1.48], [207, 0.84], [207, 0.84], [219, 1.17], [219, 1.17], [221, 1.04], [221, 1.04], [224, 1.2], [224, 1.2], [229, 1.23], [229, 1.23], [237, 1.01], [237, 1.01], [238, 1.51], [238, 1.51], [242, 1.12], [242, 1.12], [244, 1.08], [244, 1.08], [248, 1.53], [248, 1.53], [250, 1.63], [250, 1.63], [256, 1.8], [256, 1.8], [263, 1.82], [263, 1.82], [265, 1.42], [265, 1.42], [269, 0.68], [269, 0.68], [274, 1.16], [274, 1.16], [277, 1.31], [277, 1.31], [288, 0.93], [288, 0.93], [289, 1.28], [289, 1.28], [298, 0.93], [298, 0.93], [306, 1.37], [306, 1.37], [307, 1.17], [307, 1.17], [319, 0.82], [319, 0.82], [326, 0.94], [326, 0.94], [331, 0.93], [331, 0.93], [339, 1.08], [339, 1.08], [344, 0.76], [344, 0.76], [356, 0.54], [356, 0.54], [361, 0.94], [361, 0.94], [363, 0.56], [363, 0.56], [378, 0.59], [378, 0.59], [380, 0.41], [380, 0.41], [388, 0.76], [388, 0.76], [396, 0.59], [396, 0.59], [401, 0.96], [401, 0.96], [412, 0.48], [412, 0.48], [419, 0.72], [419, 0.72], [423, 0.84], [423, 0.84], [429, 0.76], [429, 0.76], [483, 1.06], [483, 1.06], [494, 0.99], [494, 0.99], [499, 0.98], [499, 0.98], [546, 0.99], [546, 0.99], [551, 0.97], [551, 0.97], [561, 1.02], [561, 1.02], [580, 1.0], [580, 1.0], [583, 1.0], [583, 1.0], [591, 1.02], [591, 1.02], [601, 0.9], [601, 0.9], [610, 0.83], [610, 0.83], [612, 0.85], [612, 0.85], [779, 0.93], [779, 0.93], [793, 0.94], [793, 0.94], [800, 0.95], [800, 0.95], [814, 1.08], [814, 1.08], [815, 1.24], [815, 1.24], [815, 1.27], [815, 1.27], [820, 1.2], [820, 1.2], [828, 1.21], [828, 1.21], [840, 1.18], [840, 1.18], [850, 1.09], [850, 1.09], [866, 0.97], [866, 0.97], [868, 0.95], [868, 0.95], [884, 0.99], [884, 0.99], [884, 1.02], [884, 1.02], [903, 1.03], [903, 1.03], [908, 1.0], [908, 1.0]]}]}, "measured": ["Measured: volume 14.79 Å³/atom (diffraction)."], "ground_state": {"method": "r²SCAN", "program": "dft", "energy_above_hull_meV_per_atom": 0, "magnetic_order": "none"}, "notes_on_the_results": {"notes": ["The wavevectors were chosen by the learned potentials PET-OMAD and PET-MAD, which give 6.5 and 3.1 × 10⁻⁶/K for the mean coefficient, on structures that the potentials relaxed and DFT didn't. In our tests on smaller cells such a set typically missed a denser one's mean coefficient by 1%, and one time in ten by 4%.", "Modes with a negative Grüneisen parameter cancel 4% of what the rest adds to the mean coefficient.", "In DFT the crystal has no imaginary mode at the wavevectors that were calculated for these numbers, near the volume that zero-point motion gives it. The electrons are smeared by 0.25 eV, which can hide an instability that comes from states near the Fermi level. The crystal is stable throughout the zone in the learned potentials PET-OMAD, PET-MAD and PET-OMat, on structures that the potentials relaxed and DFT didn't.", "A separate calculation of its harmonic spectrum, by frozen waves, found no imaginary mode at its own wavevectors.", "The remaining notes are on the crystal's structure and ground state.", "The ground state's Fermi level lies about 0.9 eV above a gap of about 4.0 eV, with 2 electrons between them for every 58 atoms."]}, "run_times": {"this_property": ["The learned potential PET-OMAD, relaxation, and quasi-harmonic phonons in supercells (58-atom unit cell): 70 s on 16 vCPUs (Intel Xeon).", "The learned potential PET-MAD, relaxation, and quasi-harmonic phonons in supercells (58-atom unit cell): 91 s on 16 vCPUs (Intel Xeon).", "The learned potential PET-OMat, relaxation, and quasi-harmonic phonons in supercells (58-atom unit cell): 68 s on 16 vCPUs (AMD EPYC).", "r²SCAN single point, 106 runs: from 26 s (58 atoms, 4×4×4 k-mesh) to 2.6 min (116 atoms, 18 k-points) on 16 vCPUs (AMD EPYC), summing to 3.1 h.", "Together these used 50 vCPU-hours."]}}